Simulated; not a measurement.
{"material": "amorphous SiO₂/largely crystalline HfO₂ with an oxide layer of 75% Dy and 25% La", "family": "dipole layers between amorphous silica and largely crystalline hafnia", "design": {"dopant": "La", "codopant": "Dy", "share": 75}, "added_cations_1e14_per_cm2": {"Dy": 5.44, "La": 1.81}, "method": "Learned potentials made this structure. NEP89 quenched the two films, and PET-MAD relaxed them, and then, with every mass set to 25 u, melted the middle of the stack at 5000 K, held it at 3200 K for 4.5 ps, cooled it to 1400 K in 9 ps and then to 100 K, and relaxed it. r²SCAN in our DFT code at 500 eV (PAW, Γ point, dipole correction) then relaxed it for up to 12 steps, towards 0.12 eV/Å. Atoms tagged 0 stayed where the potentials put them, and those tagged 2 moved as one body. The undoped stacks' and crystalline oxides' values were calculated beforehand in our DFT code, with the same PAW files. A threshold shift is the vacuum step of a blank, which is the same stack with a layer of HfO₂, less this stack's. The learned potential is poor for open 4f shells, so it melted Y in place of Dy, and only the DFT relaxation tells the two apart. There Dy is trivalent, with its 4f electrons held in the core, so their levels are left out of the gap.", "check_against_measurements": "This method missed its check: for six elements, differences between mean shifts were 0.32 V off, where 0.25 was allowed and predicting no change gives 0.44. That supports a large change's direction, and not its size. The other quantities are unchecked. Measured with Dy alone, in other stacks: about −0.25 V from a 1 nm cap, of which an unknown share reached the interface (Van Elshocht et al., Journal of Vacuum Science and Technology B 27, 209, 2009).", "limits": "There is no silicon channel, gate metal or fixed charge, and the layer was put at the interface by hand. The potentials have no explicit long-range electrostatics. PET-MAD's energies favour large dipoles more than r²SCAN's do, so it probably exaggerates differences between layers. The slab's free faces can set its gap. The melt's height is fixed by an assumed volume for each oxide, which the added thickness mostly repeats.", "note": "This is one small glass. Its step scatters from glass to glass by 0.6 to 1.2 V, depending on the layer, so only the mean of many is a prediction. A state's shares are as our DFT code divides it among the atoms, and another division would give other shares.", "caution": "Some of these results are doubtful; see the notes after them.", "zero_of_the_shifts": "The blank only adds HfO₂ to HfO₂, which should shift nothing, yet its vacuum step lies 0.26 ± 0.05 V from that of the stack with no layer, for an unknown cause. So the zero of these shifts is unsure by about that much, and those from the blank were mostly more negative than the measured ones.", "threshold_shift_of_all_cells_V": {"mean": -0.403, "standard_error": 0.076, "cells": 128, "mean_from_the_stack_with_no_layer": -0.138}, "r2SCAN": {"vacuum_step_hafnia_less_silica_eV": -0.93, "slab_gap_eV": 4.299, "highest_filled_state_shares": {"O": 0.94, "Si": 0.0, "Hf": 0.02, "La": 0.01, "Dy": 0.02}, "lowest_empty_state_shares": {"O": 0.41, "Si": 0.0, "Hf": 0.59, "La": 0.0, "Dy": 0.0}, "threshold_shift_V": 0.162, "largest_force_left_eV_per_angstrom": 0.227, "dopants": {"Dy": {"effective_coordination_number": 5.53, "oxygen_bond_angstrom": 2.284, "share_of_its_oxygens_on_Si": 0.42, "share_of_its_oxygens_on_Hf": 0.65}, "La": {"effective_coordination_number": 5.34, "oxygen_bond_angstrom": 2.465, "share_of_its_oxygens_on_Si": 0.58, "share_of_its_oxygens_on_Hf": 0.5}}, "Si_O_Si_bridges": 40, "oxygens_on_one_Si": 16, "O_O_bonds": 0}, "structure_from_the_learned_potentials": {"cell_angstrom": [10.5, 10.5, 30.0], "elements": "O Si Si O O Si Si O O Si O O O O O O Si Si O O O O O Si O O O O O Si O O Si Si Si O O O O O Si O Si O O Si O Si O O O O O O Si Si Si O Si O Si O O O O O Si Si Si O O O O O Hf O O O O O Hf O Hf O Hf O O O O Hf O O O O O Hf O Hf Hf O Hf O O Hf Hf O O O O Hf O O Hf O O Hf Hf O Hf Hf O Hf Hf O O O Hf O O O O Hf O Hf O O Hf Hf O O O O O O La O O Dy O O Dy Dy La O Dy O O O O Dy Dy O O O", "tags": "10001001011011011111001100001111101001110010110010011001110010110010011122221221212122121122222112222121121211221221121211111121211221122211111111111111111111111111", "positions_angstrom": [[9.717, 4.527, 11.358], [0.858, 0.258, 6.883], [0.683, 7.931, 6.535], [0.767, 7.976, 8.166], [4.704, 1.956, 12.464], [5.648, 7.048, 6.79], [1.409, 3.101, 6.948], [5.426, 1.141, 16.701], [6.904, 7.275, 5.738], [2.139, 0.567, 16.287], [8.994, 9.297, 12.929], [8.52, 2.298, 8.411], [2.398, 2.121, 15.683], [4.58, 10.241, 11.06], [2.857, 6.079, 8.255], [6.948, 2.122, 14.285], [1.212, 5.997, 14.172], [5.942, 1.31, 13.37], [0.37, 2.205, 10.626], [2.969, 1.526, 10.312], [10.346, 3.455, 6.69], [1.143, 9.414, 6.001], [8.73, 1.323, 16.89], [10.124, 8.644, 11.952], [4.306, 6.373, 6.134], [8.108, 4.556, 7.189], [7.948, 8.412, 7.822], [8.141, 2.042, 5.938], [5.165, 8.868, 16.297], [7.554, 2.536, 9.717], [7.273, 9.943, 15.464], [2.18, 8.34, 9.951], [2.834, 5.158, 11.92], [8.178, 8.204, 6.202], [6.124, 0.127, 10.757], [1.36, 10.481, 8.406], [1.685, 6.778, 6.008], [2.332, 3.742, 11.203], [6.639, 9.379, 9.87], [1.048, 8.644, 12.716], [8.206, 0.493, 6.491], [6.148, 6.028, 7.938], [5.662, 10.318, 15.802], [6.993, 0.261, 7.586], [10.169, 6.337, 14.418], [3.647, 0.924, 11.645], [1.627, 2.932, 8.535], [8.802, 3.104, 7.014], [10.325, 9.411, 10.441], [5.395, 8.51, 7.519], [6.852, 3.969, 9.44], [8.363, 2.398, 11.121], [2.356, 7.087, 14.623], [9.749, 0.4, 7.006], [2.838, 5.842, 6.661], [1.819, 2.637, 10.095], [9.771, 5.91, 10.513], [9.537, 7.178, 11.49], [6.639, 9.308, 8.255], [1.596, 1.596, 6.315], [9.82, 2.93, 11.644], [2.412, 4.269, 6.376], [2.597, 0.501, 12.771], [6.339, 1.473, 9.904], [9.667, 7.594, 6.012], [8.064, 9.692, 5.496], [2.224, 6.72, 9.631], [0.899, 9.18, 9.256], [7.376, 5.182, 8.506], [8.557, 5.914, 9.392], [10.335, 2.51, 13.132], [0.759, 5.995, 9.845], [4.524, 6.539, 22.692], [4.194, 8.288, 24.503], [3.046, 10.039, 24.077], [7.003, 4.789, 24.457], [6.046, 6.374, 18.586], [9.447, 8.292, 24.5], [7.046, 10.042, 22.497], [10.165, 4.92, 16.927], [0.382, 1.289, 22.971], [0.827, 4.71, 20.787], [5.638, 4.788, 22.978], [7.298, 4.735, 16.092], [3.048, 3.038, 24.075], [1.751, 4.794, 24.453], [3.123, 1.134, 20.324], [7.052, 6.533, 22.495], [5.794, 2.98, 18.648], [6.955, 10.15, 20.367], [4.522, 3.039, 22.684], [4.52, 10.042, 22.692], [9.773, 6.542, 22.687], [1.749, 1.289, 24.443], [9.446, 4.794, 24.504], [1.795, 10.064, 20.336], [2.959, 8.489, 20.13], [8.302, 6.539, 24.08], [5.637, 1.291, 22.982], [9.444, 1.285, 24.499], [8.3, 3.04, 24.085], [5.645, 10.099, 18.858], [1.796, 3.043, 22.491], [1.872, 2.89, 20.33], [4.66, 4.797, 18.739], [7.052, 3.039, 22.499], [0.369, 10.112, 18.843], [9.772, 3.043, 22.695], [0.605, 1.361, 20.842], [9.628, 1.349, 18.676], [9.766, 10.039, 22.682], [7.005, 8.289, 24.449], [8.825, 6.01, 15.864], [1.796, 10.036, 22.49], [1.801, 6.538, 22.49], [7.183, 3.021, 20.32], [7.018, 6.349, 20.435], [4.191, 1.293, 24.503], [2.814, 8.894, 13.685], [3.048, 6.538, 24.078], [0.432, 8.366, 20.832], [4.471, 1.246, 18.754], [1.964, 6.801, 20.379], [0.802, 6.721, 18.748], [5.751, 4.682, 20.747], [8.244, 9.483, 18.926], [0.387, 4.793, 22.976], [3.86, 5.09, 16.904], [1.753, 8.291, 24.447], [5.177, 0.13, 14.24], [8.708, 6.906, 19.596], [8.3, 10.038, 24.079], [7.002, 1.293, 24.458], [9.933, 8.258, 18.794], [6.28, 8.25, 20.856], [4.193, 4.785, 24.498], [0.386, 8.292, 22.972], [5.634, 8.29, 22.979], [0.587, 2.856, 18.684], [5.814, 1.365, 20.807], [3.326, 5.499, 19.932], [8.407, 3.154, 18.646], [7.083, 7.021, 14.894], [2.732, 9.918, 15.311], [4.791, 6.118, 14.968], [6.762, 0.309, 12.258], [8.932, 7.643, 17.052], [7.103, 2.754, 16.744], [2.864, 0.497, 17.737], [3.804, 4.704, 13.116], [6.839, 8.658, 13.646], [1.817, 3.961, 16.975], [9.304, 0.624, 14.75], [3.284, 6.171, 10.762], [9.796, 4.89, 19.151], [8.347, 1.238, 20.265], [3.213, 3.17, 18.741], [4.64, 8.019, 13.461], [1.62, 4.562, 14.87], [2.119, 2.81, 13.653], [6.796, 8.302, 17.624], [8.262, 4.683, 20.709], [0.536, 0.433, 16.173], [1.449, 5.703, 12.578]]}, "structure_after_r2SCAN": {"cell_angstrom": [10.5, 10.5, 30.0], "elements": "O Si Si O O Si Si O O Si O O O O O O Si Si O O O O O Si O O O O O Si O O Si Si Si O O O O O Si O Si O O Si O Si O O O O O O Si Si Si O Si O Si O O O O O Si Si Si O O O O O Hf O O O O O Hf O Hf O Hf O O O O Hf O O O O O Hf O Hf Hf O Hf O O Hf Hf O O O O Hf O O Hf O O Hf Hf O Hf Hf O Hf Hf O O O Hf O O O O Hf O Hf O O Hf Hf O O O O O O La O O Dy O O Dy Dy La O Dy O O O O Dy Dy O O O", "tags": "10001001011011011111001100001111101001110010110010011001110010110010011122221221212122121122222112222121121211221221121211111121211221122211111111111111111111111111", "positions_angstrom": [[9.638, 4.466, 11.258], [0.858, 0.258, 6.883], [0.683, 7.931, 6.535], [0.767, 7.976, 8.166], [4.495, 1.974, 12.363], [5.648, 7.048, 6.79], [1.409, 3.101, 6.948], [5.052, 0.964, 16.524], [6.904, 7.275, 5.738], [1.648, 0.341, 16.14], [8.678, 9.26, 12.693], [8.52, 2.298, 8.411], [1.67, 1.96, 15.646], [4.468, 10.247, 10.961], [2.857, 6.079, 8.255], [6.636, 2.136, 14.23], [0.874, 6.003, 14.094], [5.699, 1.303, 13.272], [0.224, 2.122, 10.518], [2.853, 1.518, 10.252], [10.346, 3.455, 6.69], [1.143, 9.414, 6.001], [8.4, 1.301, 16.712], [9.907, 8.642, 11.841], [4.306, 6.373, 6.134], [8.108, 4.556, 7.189], [7.948, 8.412, 7.822], [8.141, 2.042, 5.938], [4.912, 8.677, 16.014], [7.491, 2.513, 9.672], [6.935, 9.878, 15.148], [2.141, 8.304, 9.984], [2.6, 5.122, 11.932], [8.178, 8.204, 6.202], [6.002, 0.174, 10.675], [1.36, 10.481, 8.406], [1.685, 6.778, 6.008], [2.076, 3.692, 11.254], [6.591, 9.403, 9.864], [0.773, 8.706, 12.682], [8.206, 0.493, 6.491], [6.148, 6.028, 7.938], [5.339, 10.184, 15.575], [6.993, 0.261, 7.586], [9.837, 6.375, 14.336], [3.487, 0.883, 11.58], [1.627, 2.932, 8.535], [8.802, 3.104, 7.014], [10.235, 9.393, 10.349], [5.395, 8.51, 7.519], [6.852, 3.969, 9.44], [8.244, 2.332, 11.093], [2.009, 7.072, 14.623], [9.749, 0.4, 7.006], [2.838, 5.842, 6.661], [1.688, 2.602, 10.084], [9.736, 5.877, 10.463], [9.455, 7.135, 11.413], [6.639, 9.308, 8.255], [1.596, 1.596, 6.315], [9.707, 2.872, 11.553], [2.412, 4.269, 6.376], [2.394, 0.466, 12.657], [6.23, 1.495, 9.793], [9.667, 7.594, 6.012], [8.064, 9.692, 5.496], [2.18, 6.683, 9.627], [0.899, 9.18, 9.256], [7.376, 5.182, 8.506], [8.541, 5.935, 9.342], [10.189, 2.442, 13.037], [0.714, 5.951, 9.778], [3.734, 6.422, 22.436], [3.404, 8.171, 24.247], [2.256, 9.922, 23.821], [6.213, 4.672, 24.2], [5.261, 6.223, 18.413], [8.657, 8.175, 24.244], [6.256, 9.925, 22.241], [9.466, 4.733, 16.656], [-0.408, 1.172, 22.714], [0.015, 4.615, 20.567], [4.848, 4.671, 22.722], [6.597, 4.796, 15.975], [2.258, 2.921, 23.818], [0.961, 4.677, 24.197], [2.416, 1.034, 20.151], [6.262, 6.416, 22.239], [5.159, 2.882, 18.389], [6.268, 10.066, 20.161], [3.732, 2.922, 22.428], [3.73, 9.924, 22.436], [8.983, 6.425, 22.431], [0.959, 1.172, 24.187], [8.656, 4.677, 24.247], [1.139, 9.951, 20.061], [2.232, 8.315, 19.91], [7.512, 6.422, 23.824], [4.847, 1.174, 22.726], [8.654, 1.168, 24.242], [7.51, 2.923, 23.829], [4.965, 9.944, 18.664], [1.006, 2.926, 22.234], [1.198, 2.828, 20.086], [3.942, 4.618, 18.522], [6.262, 2.922, 22.243], [-0.282, 10.004, 18.58], [8.982, 2.926, 22.439], [-0.132, 1.262, 20.55], [9.01, 1.261, 18.626], [8.976, 9.922, 22.426], [6.215, 8.172, 24.193], [8.264, 5.984, 15.566], [1.006, 9.919, 22.234], [1.011, 6.421, 22.234], [6.464, 2.917, 20.097], [6.29, 6.205, 20.213], [3.401, 1.176, 24.246], [2.528, 8.83, 13.643], [2.258, 6.421, 23.822], [-0.314, 8.233, 20.557], [3.842, 1.141, 18.593], [1.21, 6.638, 20.137], [0.072, 6.583, 18.489], [4.992, 4.553, 20.528], [7.618, 9.444, 18.77], [-0.403, 4.676, 22.72], [3.222, 4.941, 16.707], [0.963, 8.174, 24.191], [4.882, 0.082, 14.02], [7.904, 6.836, 19.263], [7.51, 9.921, 23.823], [6.212, 1.176, 24.202], [9.259, 8.166, 18.54], [5.601, 8.136, 20.556], [3.403, 4.668, 24.241], [-0.404, 8.176, 22.716], [4.844, 8.173, 22.722], [-0.067, 2.809, 18.487], [5.054, 1.262, 20.531], [2.453, 5.195, 19.675], [7.753, 3.014, 18.486], [6.794, 6.806, 14.311], [2.641, 9.97, 15.213], [4.525, 6.038, 14.89], [6.6, 0.392, 12.18], [8.23, 7.544, 16.813], [6.643, 2.699, 16.541], [2.238, 0.278, 17.654], [3.49, 4.615, 13.169], [6.492, 8.595, 13.339], [1.147, 3.887, 16.783], [8.974, 0.524, 14.576], [3.185, 6.053, 10.763], [9.062, 4.802, 18.879], [7.618, 1.164, 20.147], [2.576, 2.957, 18.5], [4.287, 7.964, 13.29], [1.157, 4.493, 14.694], [1.868, 2.706, 13.609], [6.121, 8.136, 17.697], [7.532, 4.594, 20.476], [0.17, -0.179, 15.808], [1.247, 5.815, 12.498]]}, "notes_on_the_results": {"known_limit": "Where our DFT code holds a lanthanide's 4f shell in the core, it uses pslibrary's PAW files with an added f projector. That projector was set by agreement with VASP, so a repeat in VASP isn't wholly independent. "}, "run_times": ["melt and quench of 2 cells with the learned potential PET-MAD, 64 runs (164 atoms): 2,496 to 7,906 s each on 4 vCPUs (AMD EPYC, Intel Xeon).", "r²SCAN relaxation in our DFT code, 128 runs (164 atoms): 144 to 1,318 s each on 16 vCPUs (AMD EPYC, Intel Xeon).", "HSE06 single point in our DFT code, 4 runs (164 atoms): 440 to 667 s each on 16 vCPUs (AMD EPYC)."]}